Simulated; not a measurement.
{"subject": "GaAlAs₂ with Se on 1.56% of the As sites (3.4×10²⁰ cm⁻³)", "series": ["Dopants on 1.56% of the As sites of GaAlAs₂ (3.4×10²⁰ cm⁻³)", "Se on As in GaAlAs₂"], "host": {"name": "GaAlAs₂", "space_group": "P-4m2", "conventional_vectors_ang": {"a": [0.0, -4.014, 0.0], "b": [4.014, 0.0, 0.0], "c": [0.0, 0.0, 5.669]}, "about": "Its lattice was relaxed beforehand in our DFT code, with r²SCAN. It's an ordered model of an alloy whose real crystals are usually disordered.", "conduction_edge_at": "R", "valence_edge_at": "Γ"}, "cell": {"about": "One neutral dopant in a periodic cell with the undoped lattice, so the dopants form an ordered array, all of them substitutional, with no pairs, clusters or compensating defects. It doesn't show whether so much can be dissolved, or how much of it would be active in a real sample. In particular, one neutral dopant can't form a negative DX centre by taking another's electron.", "formula": "Ga32Al32As63Se", "nearest_dopants_apart_ang": 16.0, "vectors_ang": [[8.028, 8.028, 11.338], [8.028, -8.028, -11.338], [-8.028, 8.028, -11.338]]}, "structure": {"method": "r²SCAN in VASP 6.6.1 (our patched build), on a k-mesh of 3×3×3, through Γ, with our own optimiser. PBEsol first relaxed 6 starts with no symmetry in a cell of 64 atoms: the dopant on its site, with its neighbours moved out or in, with a bond broken in either of two ways, and shaken. r²SCAN then relaxed the lowest few there, each with the symmetry that it nearly had, and the best once more with no symmetry and a bond stretched. The lowest, and up to three others that might be lower at this concentration, were then relaxed in this cell. A form with less symmetry is taken only if it's lower by about 0.03 eV. In r²SCAN, a dopant whose valence differs from the replaced atom's began with a moment, and unless one is given lost it, or was lower without it. A hybrid's own relaxation, which wasn't run, might trap a carrier that this leaves free.", "site": "As site, beside 2 Al and 2 Ga", "point_group": "mm2", "keeps_the_site's_symmetry": true, "dopant's_move_ang": 0.0, "bonds_ang": ["Al 2.512", "Al 2.512", "Ga 2.604", "Ga 2.604"], "the_replaced_atom's_bonds_ang": ["Al 2.454", "Al 2.454", "Ga 2.460", "Ga 2.460"], "atoms_near_the_dopant_ang": ["Se 0.000 0.000 0.000", "Al 2.049 0.000 1.454", "Al -2.049 0.000 1.454", "Ga 0.000 -2.130 -1.499", "Ga 0.000 2.130 -1.499", "As 1.997 -2.014 2.824", "As -1.997 2.014 2.824", "As 1.997 2.014 2.824", "As -1.997 -2.014 2.824", "As 4.005 0.000 -0.009", "As -4.005 0.000 -0.009", "As -2.026 2.004 -2.856", "As 2.026 -2.004 -2.856", "As 0.000 4.035 0.018", "As 2.026 2.004 -2.856", "As -2.026 -2.004 -2.856", "As 0.000 -4.035 0.018"]}, "lattice_strain": {"no_result": "It's left out, as this cell's k-mesh is too coarse. "}, "bands": {"method": "Each method is a self-consistent run in VASP 6.6.1 (our patched build) on the structure above, with a Gaussian smearing of 0.08 eV and no spin–orbit coupling. Our own script unfolds its orbitals by projecting them on the host's Bloch states. A doped cell's band edge is where most of the weight of the host's edge state has gone, so the dopant's own states may lie in the gap beyond it. Where the dopant splits degenerate states, an edge or valley is the mean of those that fold onto one k-point of the cell. Changes are from the same cell with no dopant, and an edge's own shift is against the mean potential at the cores of the host's atoms beyond the dopant's neighbours. A share on an atom is that of the weight within all the atoms' spheres. Carriers count as free where over half of their orbital (or 35%, if that gives a whole number of them) lies on the host's few states nearest the edge, or nearly all on its nearest dozen, and the edge itself holds some. Two filled orbitals that share one such state evenly count as one. The plane waves reach 430 eV, with the PAW files Al_GW, As_GW, Ga_d_GW and Se_GW. The undoped host's Fermi surface for that many carriers comes from fine k-meshes of its primitive cell, in the same method, at 0 K, and gives the rigid bands' values. The unfolded band's shift and slope at 4 pairs of k-points then give the values with the dopant, and those with the same carriers in a uniform background in its place. Those points lie away from the array's Bragg planes, on HSE06's surface for the nearest of 0.5, 1, 2 or 3 carriers in the cell. An ordered array also slows an orbital just by mixing in the host's states that it folds nearby, as a random alloy wouldn't. So the slope is divided by that which the same mixture of up to 14 of the nearest would have in the rigid bands. The Fermi level and the edges keep the array's repulsion between those states, except among nearly level ones, whose mean is taken. The optical mass is ne²/ε₀ωp², with ωp unscreened, so a measured plasma edge lies lower by about √ε∞. It has no enhancement by phonons. None of these functionals has the carriers' dynamical screening, which narrows a real doped crystal's gap, and only the hybrid has part of their exchange. The absorption edge is the lowest vertical transition that the carriers don't block, whether or not it's allowed, with no excitons or band tails. The band that holds no carriers is taken to shift as its edge does. The array folds host states near the conduction edge onto each other, and the dopant's self-consistent potential mixes them. The scattering potential is the root-mean-square matrix element between those that first become nearly level, about 0.00 eV from the edge and 1.11 Å⁻¹ apart, times the cell's volume. Where a second band is nearly level at the same wavevector, the mean includes the element with it too, which may be zero by symmetry. In the Born approximation the rate of scattering between them goes as its square. It isn't a mobility, and says nothing of scattering between other states. It's left out where the dopant mixes them strongly with further levels.", "known_error": "The masses missed our check against measured plasma energies: for 10 pairs of host and dopant, HSE06's median error was 32%, and the meta-GGAs' 19 to 34%. In HSE06, Mo in In₂O₃ got no mass, and counts as a miss. P in Ge was within 1%, Sn in In₂O₃ about 10% too light, C in GaAs 45% too heavy, and Nb in SrTiO₃ 65% too light. Two labs' masses for Al in ZnO themselves differ by a factor of 1.8. The rise of the absorption edge, or of the Fermi level over the valence edge, missed our check: for 10 donors in oxides and GaN, HSE06's was always above the measured one, by a median of 0.24 eV, or 82%, and the meta-GGAs' by 0.23 to 0.29 eV. It had the right order in 39 of the 41 pairs of one lab's samples that differ by over 0.05 eV. The gap's narrowing by carriers missed our check: for Si in β-Ga₂O₃ and Zn in GaAs, HSE06 gave only about 12% of that inferred from measurements, and the meta-GGAs about 5%. In our tests on F in ZnO and Al in Si, a cutoff of 620 eV with finer grids moved the meta-GGAs' change of gap, Fermi level and mass by at most 1%. For Al in 54 atoms of Si, a finer k-mesh moved HSE06's by 3%, 1% and under 1%. The array's shape matters. For 147 dopants in two shapes of cell, scaled to one concentration, r²SCAN's change of gap differed by a median of 0.012 eV (28% of it), and for one in ten by over 0.04 eV, or more than its own size. Between two shapes of cell, for 120 donors and acceptors in r²SCAN, the dopant's effect on the Fermi level differed by a median of 0.006 eV (2% of its depth), and for one in ten by over 0.04 eV (9%). Its effect on the mass differed by under 4% of the mass for nine in ten. ", "r²SCAN, a meta-GGA": {"k_mesh": "3×3×3, through Γ", "spin": "It was run without spin.", "outcome": "Each dopant gives 1 free electron to the host's conduction band, or 3.4×10²⁰ cm⁻³.", "undoped_gap_eV": 1.448, "gap_change_eV": -0.013, "conduction_edge": {"shift_eV": -0.044, "weight_kept_percent": 97, "on_the_dopant_percent": 1.6, "split_between": [{"shift_eV": -0.089, "weight_percent": 39}, {"shift_eV": -0.023, "weight_percent": 50}, {"shift_eV": 0.04, "weight_percent": 9}]}, "valence_edge": {"shift_eV": -0.031, "weight_kept_percent": 98, "on_the_dopant_percent": 0.5}, "next_valleys": [{"band": "conduction", "at": "Γ", "from_the_edge_when_undoped_eV": 0.074, "change_eV": -0.011}, {"band": "conduction", "at": "0.94 of the way from Γ to M", "from_the_edge_when_undoped_eV": 0.304, "change_eV": 0.015}], "free_electrons": {"with_the_dopant": {"fermi_level_above_the_conduction_edge_eV": 0.352, "fermi_level_above_the_valence_edge_eV": 1.787, "absorption_edge's_rise_eV": 0.278, "optical_mass_in_electron_masses": 0.276, "unscreened_plasma_energy_eV": 1.31}, "undoped_in_a_uniform_background": {"gap_change_eV": -0.002, "fermi_level_above_the_conduction_edge_eV": 0.355, "absorption_edge's_rise_eV": 0.293, "optical_mass_in_electron_masses": 0.275, "unscreened_plasma_energy_eV": 1.31}, "undoped_with_rigid_bands": {"fermi_level_above_the_conduction_edge_eV": 0.357, "absorption_edge's_rise_eV": 0.296, "optical_mass_in_electron_masses": 0.275, "optical_mass_by_axis": {"across c": 0.252, "along c": 0.337}, "unscreened_plasma_energy_eV": 1.31, "states_at_the_fermi_level_per_eV_cm3": 3.3e+21}, "rigid_bands'_change_with_spin_orbit_coupling": {"fermi_level's_depth_eV": -0.001, "optical_mass_percent": 0}}, "band_at_the_fermi_surface": {"slope_over_the_undoped_band's": 1.0, "at_each_pair_of_k_points": [1.0, 1.0, 1.0, 0.99], "with_only_the_seven_nearest_put_down_to_the_array": 0.98, "with_the_array's_own_slowing": 0.96, "weight_kept_percent": 91, "on_the_dopant_percent": 2.5, "mostly_in_its_shell": "s", "on_the_replaced_atom_when_undoped_percent": 0.6}, "scattering_potential_for_electrons_eV_ang3": 73.0}, "TASK, a meta-GGA made for band gaps": {"k_mesh": "3×3×3, through Γ", "spin": "It was run without spin.", "outcome": "Each dopant gives 1 free electron to the host's conduction band, or 3.4×10²⁰ cm⁻³.", "undoped_gap_eV": 1.992, "gap_change_eV": -0.018, "conduction_edge": {"shift_eV": -0.046, "weight_kept_percent": 97, "on_the_dopant_percent": 1.6, "split_between": [{"shift_eV": -0.083, "weight_percent": 44}, {"shift_eV": -0.026, "weight_percent": 49}]}, "valence_edge": {"shift_eV": -0.028, "weight_kept_percent": 98, "on_the_dopant_percent": 0.5}, "next_valleys": [{"band": "conduction", "at": "Γ", "from_the_edge_when_undoped_eV": 0.161, "change_eV": -0.009}, {"band": "conduction", "at": "0.94 of the way from Γ to M", "from_the_edge_when_undoped_eV": 0.354, "change_eV": 0.011}], "free_electrons": {"with_the_dopant": {"fermi_level_above_the_conduction_edge_eV": 0.36, "fermi_level_above_the_valence_edge_eV": 2.334, "optical_mass_in_electron_masses": 0.281, "unscreened_plasma_energy_eV": 1.3}, "undoped_in_a_uniform_background": {"gap_change_eV": -0.008, "fermi_level_above_the_conduction_edge_eV": 0.367, "optical_mass_in_electron_masses": 0.28, "unscreened_plasma_energy_eV": 1.3}, "undoped_with_rigid_bands": {"fermi_level_above_the_conduction_edge_eV": 0.369, "optical_mass_in_electron_masses": 0.28, "optical_mass_by_axis": {"across c": 0.263, "along c": 0.319}, "unscreened_plasma_energy_eV": 1.3, "states_at_the_fermi_level_per_eV_cm3": 2.9e+21}}, "band_at_the_fermi_surface": {"slope_over_the_undoped_band's": 0.99, "at_each_pair_of_k_points": [0.98, 0.99, 1.0, 1.0], "with_only_the_seven_nearest_put_down_to_the_array": 0.98, "with_the_array's_own_slowing": 0.98, "weight_kept_percent": 89, "on_the_dopant_percent": 2.7, "mostly_in_its_shell": "s", "on_the_replaced_atom_when_undoped_percent": 0.6}, "scattering_potential_for_electrons_eV_ang3": 77.0}, "LAK, a meta-GGA made for gaps and bonding": {"k_mesh": "3×3×3, through Γ", "spin": "It was run without spin.", "outcome": "Each dopant gives 1 free electron to the host's conduction band, or 3.4×10²⁰ cm⁻³.", "undoped_gap_eV": 1.812, "gap_change_eV": -0.016, "conduction_edge": {"shift_eV": -0.046, "weight_kept_percent": 97, "on_the_dopant_percent": 1.8, "split_between": [{"shift_eV": -0.09, "weight_percent": 42}, {"shift_eV": -0.025, "weight_percent": 49}]}, "valence_edge": {"shift_eV": -0.03, "weight_kept_percent": 98, "on_the_dopant_percent": 0.5}, "next_valleys": [{"band": "conduction", "at": "Γ", "from_the_edge_when_undoped_eV": 0.144, "change_eV": -0.014}, {"band": "conduction", "at": "0.94 of the way from Γ to M", "from_the_edge_when_undoped_eV": 0.248, "change_eV": 0.019}], "free_electrons": {"with_the_dopant": {"fermi_level_above_the_conduction_edge_eV": 0.309, "fermi_level_above_the_valence_edge_eV": 2.105, "absorption_edge's_rise_eV": 0.158, "optical_mass_in_electron_masses": 0.311, "unscreened_plasma_energy_eV": 1.23}, "undoped_in_a_uniform_background": {"gap_change_eV": -0.002, "fermi_level_above_the_conduction_edge_eV": 0.313, "absorption_edge's_rise_eV": 0.177, "optical_mass_in_electron_masses": 0.309, "unscreened_plasma_energy_eV": 1.24}, "undoped_with_rigid_bands": {"fermi_level_above_the_conduction_edge_eV": 0.314, "absorption_edge's_rise_eV": 0.18, "optical_mass_in_electron_masses": 0.309, "optical_mass_by_axis": {"across c": 0.288, "along c": 0.361}, "unscreened_plasma_energy_eV": 1.24, "states_at_the_fermi_level_per_eV_cm3": 3.6e+21}}, "band_at_the_fermi_surface": {"slope_over_the_undoped_band's": 0.99, "at_each_pair_of_k_points": [1.0, 0.99, 1.0, 0.99], "with_only_the_seven_nearest_put_down_to_the_array": 0.98, "with_the_array's_own_slowing": 0.97, "weight_kept_percent": 91, "on_the_dopant_percent": 2.7, "mostly_in_its_shell": "s", "on_the_replaced_atom_when_undoped_percent": 0.6}, "scattering_potential_for_electrons_eV_ang3": 87.0}, "no_result": {"HSE06": "It wasn't run in this cell."}, "agreement": "The methods agree on the number of free carriers. At the undoped lattice the gap narrows in r²SCAN, TASK and LAK. Against the rigid bands', the optical mass changes by no more than 8% in r²SCAN, TASK and LAK."}, "run_times": ["PBEsol relaxation of a doped cell in VASP, 6 runs (64 atoms): 314 to 456 s each on 8 vCPUs (AMD EPYC).", "r²SCAN relaxation of a doped cell in VASP, 3 runs (64 to 128 atoms): 2,213 to 12,195 s each on 32 vCPUs (AMD EPYC, Intel Xeon).", "r²SCAN bands of the doped cell in VASP (128 atoms): 3,634 s on 32 vCPUs (AMD EPYC).", "r²SCAN bands of the undoped cell in VASP (128 atoms): 4,716 s on 32 vCPUs (AMD EPYC).", "r²SCAN bands of the undoped cell with carriers in a uniform background in VASP (128 atoms): 3,211 s on 32 vCPUs (AMD EPYC).", "TASK bands of the doped cell in VASP (128 atoms): 3,617 s on 32 vCPUs (AMD EPYC).", "TASK bands of the undoped cell in VASP (128 atoms): 3,365 s on 32 vCPUs (AMD EPYC).", "TASK bands of the undoped cell with carriers in a uniform background in VASP (128 atoms): 2,274 s on 32 vCPUs (AMD EPYC).", "LAK bands of the doped cell in VASP (128 atoms): 4,334 s on 32 vCPUs (Intel Xeon).", "LAK bands of the undoped cell in VASP (128 atoms): 4,666 s on 32 vCPUs (AMD EPYC).", "LAK bands of the undoped cell with carriers in a uniform background in VASP (128 atoms): 3,963 s on 32 vCPUs (AMD EPYC).", "r²SCAN stress of the doped cell in VASP (128 atoms): 5,167 s on 32 vCPUs (Intel Xeon).", "r²SCAN stress of the undoped cell in VASP (128 atoms): 5,130 s on 32 vCPUs (AMD EPYC)."]}